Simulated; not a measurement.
{"series": "Ag adatoms on faces of Co", "what_changes": "the face", "about": "These values are gathered from the members' own records, and the series may have further members that aren't given here. A pair of members is compared in the methods that have both. The methods disagree on it if two put it in opposite orders, each by more than any stated margin, and it's otherwise too close to tell if one is within that margin. Signs are counted likewise. A percentage is null where the mean size is within the margin. Agreement between methods doesn't show that they're right.", "quantities": [{"quantity": "barrier for hopping, in the easiest direction, in eV", "methods_and_checks": ["Plane-wave PAW in the DFT code. Sites and paths were searched on a learned potential that was corrected to each member's first method, and were converged in every semilocal one, while any hybrid's values are single points. A barrier for hopping is the highest saddle on the lowest route that was found from the adatom's lowest site to a copy of it, less that site's energy. On flat faces, mostly of metals, r²SCAN+rVV10's barriers have a median error of 26% against 87 measurements, which misses our mark of 20%."], "members": [{"member": "Co(0001)", "RPBE": 0.035, "r²SCAN+rVV10": 0.04}, {"member": "Co(10-10)", "RPBE": 0.054, "r²SCAN+rVV10": 0.039}, {"member": "fcc Co(100)", "RPBE": 0.255, "r²SCAN+rVV10": 0.299}, {"member": "fcc Co(111)", "RPBE": 0.036, "r²SCAN+rVV10": 0.04}], "agreement": {"margin": 0.02, "r²SCAN+rVV10 against RPBE": {"on_each_member's_sign": {"agree": 4, "disagree": 0}, "on_each_pair's_order": {"agree": 3, "disagree": 0, "too_close_to_tell": 3}, "mean_difference": 0.0095, "mean_absolute_difference_as_percent_of_the_mean_size": 17.9, "mean_absolute_difference_in_changes_between_members_as_percent_of_their_mean_size": 26.3}}}, {"quantity": "adsorption energy, in eV", "methods_and_checks": ["Plane-wave PAW in the DFT code. Sites and paths were searched on a learned potential that was corrected to each member's first method, and were converged in every semilocal one, while any hybrid's values are single points. An adsorption energy is from the clean slab and the free atom, and is negative where the atom binds. Against 26 measured adsorption energies of metal atoms, nearly all on metals, r²SCAN+rVV10's median error is 26% (0.53 eV; always guessing the measured median gives 15%), and it binds too strongly in 21. That misses our mark of 10%."], "members": [{"member": "Co(0001)", "RPBE": -1.951, "r²SCAN+rVV10": -2.831}, {"member": "Co(10-10)", "RPBE": -2.177, "r²SCAN+rVV10": -3.061}, {"member": "fcc Co(100)", "RPBE": -2.038, "r²SCAN+rVV10": -2.735}, {"member": "fcc Co(111)", "RPBE": -1.985, "r²SCAN+rVV10": -2.886}], "agreement": {"margin": 0.02, "r²SCAN+rVV10 against RPBE": {"on_each_member's_sign": {"agree": 4, "disagree": 0}, "on_each_pair's_order": {"agree": 4, "disagree": 2}, "mean_difference": -0.841, "mean_absolute_difference_as_percent_of_the_mean_size": 41.2, "mean_absolute_difference_in_changes_between_members_as_percent_of_their_mean_size": 84.3}}}]}